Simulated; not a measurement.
{"formula": "Zn3GaAlSe6", "space_group": "R3", "property": "phonon spectrum", "method": {"name": "harmonic phonons by finite displacements in r²SCAN", "program": "The DFT code for the forces and phonopy 4.13 for the interpolation, with our own scripts for the force constants and sums", "known_error": "In our tests of r²SCAN on insulators without moments, the highest optical frequency at Γ, without any longitudinal shift, was typically 1.3% from the measured one (91 crystals) and the entropy at 298 K 1.2% (62), with nine in ten within about 6 and 4%, but one soft polar mode was 30% too low."}, "notes": ["The force constants are from frozen waves at 4 distinct wavevectors, on a superlattice that is at least 13 Å across.", "The LO–TO splitting is from Born charges and ε∞ found by perturbation theory with r²SCAN.", "The optical frequencies at Γ are without the shift of the longitudinal modes.", "The sums over the modes are given whether or not the crystal survives to each temperature, and leave out anharmonicity and thermal expansion.", "An instability between the calculated wavevectors could be missed, as could a weak one to a uniform strain.", "The Debye temperature is that of a Debye spectrum with the same mean frequency, and can lie far from the usual one, which rests on the sound waves.", "The dispersion's lines are in the reciprocal axes of the conventional cell, and run from Γ up to the wave that doubles the primitive cell. A point with * is interpolated, which is least sure for the lowest branches, and can make a real mode imaginary. At ζ = 0 the longitudinal modes have their shift for that direction.", "Wavevectors q are in the reciprocal axes of the conventional cell.", "The remaining notes are on the crystal's structure and ground state.", "The gap in r²SCAN is typically 20 to 30% too narrow, by our tests."], "structure": {"cell": {"a": 6.867, "c": 19.354}, "sites": [["Zn", "9b", 0.0057, 0.3154, 0], ["Ga", "3a", 0, 0, 0.1647], ["Al", "3a", 0, 0, 0.5006], ["Se", "3a", 0, 0, 0.2907], ["Se", "3a", 0, 0, 0.6261], ["Se", "3a", 0, 0, 0.9478], ["Se", "9b", 0.0005, 0.3363, 0.127]], "relaxed_in": "r²SCAN", "starting_structure": "a calculated one, made by putting other elements into a structure from the Materials Project or the Crystallography Open Database and relaxing it with the learned potential PET-OMat"}, "values": {"has_imaginary_modes": false, "highest_frequency_cm-1": 366, "optical_frequencies_at_gamma_cm-1": [57, 57, 73, 73, 76, 89, 93, 93, 118, 118, 125, 164, 174, 174, 180, 187, 187, 198, 202, 202, 208, 231, 238, 241, 241, 248, 248, 342, 347, 347], "highest_longitudinal_frequency_at_gamma_cm-1": 363, "frequencies_at_zone_boundary_cm-1": {"q = (0, 0, 3/2)": [43, 43, 50, 50, 79, 79, 80, 91, 91, 95, 106, 119, 119, 132, 140, 159, 168, 168, 185, 185, 202, 207, 207, 212, 241, 241, 245, 246, 247, 247, 346, 346, 356], "q = (1/2, 0, 1/2)": [50, 53, 61, 64, 67, 70, 76, 80, 86, 91, 99, 103, 105, 129, 151, 171, 174, 178, 186, 191, 195, 198, 202, 213, 232, 241, 242, 244, 249, 264, 337, 356, 366], "q = (0, 1/2, 1)": [52, 60, 61, 63, 70, 74, 79, 84, 87, 93, 101, 106, 109, 137, 144, 165, 168, 179, 183, 184, 194, 200, 206, 214, 234, 242, 243, 245, 250, 260, 340, 353, 364]}, "dispersion_cm-1": {"(ζ, 0, 0)": {"ζ = 0": [0, 0, 0, 57, 57, 73, 74, 76, 89, 93, 93, 118, 119, 125, 164, 174, 177, 180, 187, 193, 198, 202, 205, 208, 231, 238, 241, 242, 248, 264, 342, 347, 363], "ζ = 3/4*": [47, 53, 60, 65, 69, 74, 77, 82, 86, 89, 103, 107, 113, 127, 154, 162, 169, 178, 183, 187, 198, 203, 207, 212, 235, 241, 243, 245, 248, 257, 343, 352, 358], "ζ = 3/2": [52, 60, 61, 63, 70, 74, 79, 84, 87, 93, 101, 106, 109, 137, 144, 165, 168, 179, 183, 184, 194, 200, 206, 214, 234, 242, 243, 245, 250, 260, 340, 353, 364]}, "(ζ, ζ, 0)": {"ζ = 0": [0, 0, 0, 57, 57, 73, 74, 76, 89, 93, 93, 118, 119, 125, 164, 174, 177, 180, 187, 193, 198, 202, 205, 208, 231, 238, 241, 242, 248, 264, 342, 347, 363], "ζ = 1/3*": [54, 57, 63, 65, 67, 70, 78, 81, 84, 89, 98, 104, 110, 140, 148, 163, 173, 179, 184, 187, 192, 198, 206, 212, 233, 242, 243, 246, 251, 260, 339, 359, 361], "ζ = 1/2": [52, 60, 61, 63, 70, 74, 79, 84, 87, 93, 101, 106, 109, 137, 144, 165, 168, 179, 183, 184, 194, 200, 206, 214, 234, 242, 243, 245, 250, 260, 340, 353, 364]}, "(0, 0, ζ)": {"ζ = 0": [0, 0, 0, 57, 57, 73, 73, 78, 89, 93, 93, 118, 118, 125, 166, 174, 174, 187, 187, 187, 202, 202, 203, 208, 237, 241, 241, 248, 248, 248, 347, 347, 360], "ζ = 3/4*": [26, 27, 56, 56, 58, 69, 78, 84, 88, 96, 104, 115, 122, 122, 162, 165, 168, 178, 185, 186, 202, 204, 206, 210, 240, 241, 241, 247, 248, 248, 346, 347, 358], "ζ = 3/2": [43, 43, 50, 50, 79, 79, 80, 91, 91, 95, 106, 119, 119, 132, 140, 159, 168, 168, 185, 185, 202, 207, 207, 212, 241, 241, 245, 246, 247, 247, 346, 346, 356]}}, "density_of_states": {"bin_width_cm-1": 20, "percent_of_modes": [0, 1, 6, 15, 10, 7, 3, 3, 9, 10, 8, 3, 13, 2, 0, 0, 1, 5, 2]}, "mean_frequency_cm-1": 167, "mean_frequency_by_element_cm-1": {"Zn": 145, "Ga": 176, "Al": 307, "Se": 154}, "debye_temperature_of_the_mean_frequency_K": 321, "widest_gap_cm-1": 73, "branch_groups": [{"branches": 24, "range_cm-1": [0, 214], "kinetic_energy_percent": {"Se": 62, "Zn": 30}}, {"branches": 6, "range_cm-1": [231, 264], "kinetic_energy_percent": {"Se": 46, "Zn": 28, "Ga": 26}}, {"branches": 3, "range_cm-1": [337, 366], "kinetic_energy_percent": {"Al": 82, "Se": 16}}], "zero_point_energy_meV_per_atom": 31.1, "vibrational_free_energy_meV_per_atom": {"50 K": 30, "100 K": 26, "200 K": 5, "298 K": -26, "600 K": -165, "1000 K": -408}, "vibrational_entropy_J_per_K_mol_atoms": {"50 K": 4.6, "100 K": 12.8, "200 K": 26.0, "298 K": 35.1, "600 K": 51.9, "1000 K": 64.5}, "isochoric_heat_capacity_J_per_K_mol_atoms": {"50 K": 8.1, "100 K": 15.8, "200 K": 21.7, "298 K": 23.3, "600 K": 24.5, "1000 K": 24.8}, "isochoric_specific_heat_at_298_K_J_per_g_K": 0.335, "mean_on_site_force_constant_N_per_m": {"Zn": 100, "Ga": 154, "Al": 165, "Se": 135}, "rms_displacement_along_one_axis_at_298_K_Å": {"Zn": 0.117, "Ga": 0.103, "Al": 0.102, "Se": 0.102}, "rms_displacement_along_one_axis_at_0_K_Å": {"Zn": 0.049, "Ga": 0.044, "Al": 0.052, "Se": 0.043}, "rms_displacement_by_axis_at_298_K_Å": {"Zn": {"c": 0.119, "perpendicular to c": 0.115}, "Ga": {"c": 0.102, "perpendicular to c": 0.104}, "Al": {"c": 0.101, "perpendicular to c": 0.103}, "Se": {"c": 0.101, "perpendicular to c": 0.102}}}, "ground_state": {"method": "r²SCAN", "program": "dft", "energy_above_hull_meV_per_atom": 22, "magnetic_order": "none"}, "notes_on_the_results": {"notes": ["The zone's boundary is listed only where a wave doubles the cell. The softest mode there has 52% of its kinetic energy on Se and 48% on Zn, and moves the atoms mostly perpendicular to c."]}, "run_times": {"this_property": ["r²SCAN single point (11 atoms, 128 k-points): 24 s on 4 vCPUs (AMD EPYC).", "r²SCAN single point, 99 runs: from 9 s (11 atoms, 128 k-points) to 54 s (22 atoms, 64 k-points) on 16 vCPUs (AMD EPYC), summing to 53 min.", "r²SCAN DFPT permittivity and Born charges with their ground state (11 atoms, 4×4×4 k-mesh, further k-points of its own for the field's response): 50 s on 16 vCPUs (AMD EPYC).", "phonopy, phonon spectrum and thermal properties from given force constants (11 atoms): 4 s on 4 vCPUs (AMD EPYC).", "phonopy, phonon density of states from given force constants (11 atoms): 3 s on 4 vCPUs (AMD EPYC).", "phonopy, phonon dispersion from given force constants (11 atoms): 2 s on 4 vCPUs (AMD EPYC).", "Together these used 14 vCPU-hours."]}}